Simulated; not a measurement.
{"formula": "RhSbSe", "space_group": "P2_13", "property": "lattice thermal conductivity", "of": {"temperature_K": 600}, "method": {"name": "the phonons' Boltzmann equation with three-phonon, four-phonon and isotope scattering, and wave-like tunnelling between branches, on forces from r²SCAN", "program": "The DFT code, phono3py 4.13 and FourPhonon 1.3, with our own scripts for the force constants", "known_error": "In our test of r²SCAN near 300 K on 44 crystals that are bonded in three dimensions, it lay typically 13% above single crystals' measured values and 50% above polycrystals', and one in ten was off by a factor of 2."}, "notes": ["The crystal is taken as perfectly ordered, and any mixing of its elements on one kind of site, as in a solid solution, would usually lower the conductivity, and greatly if their masses differ widely.", "The conductivity is a mean over directions, for the perfect lattice as it is at 0 K, whether or not that survives to this temperature.", "The force constants were fitted to the forces in 90 randomly displaced supercells, with Born charges found by perturbation theory with r²SCAN.", "The strongest bonds set the cubic forces' share, which says little of a loosely held atom.", "The carriers' medians are weighted by the heat that each mode carries, and that of the free path needn't be the product of the other two. These medians follow whichever modes still carry the heat, so more scattering can raise them.", "Branches are counted from the lowest at each wavevector.", "The phonons' mesh has 729 wavevectors, and a listed mode's share of the heat is that of all its equivalent wavevectors together. The modes nearest Γ also stand for the longer waves that the mesh misses, so their shares, and those of the lowest frequencies, depend on the mesh.", "Tunnelling between branches is in the conductivity, and is left out of the shares of the heat and of the medians.", "The grains' walls are taken to scatter every phonon.", "Wavevectors q are in the reciprocal axes of the conventional cell.", "The values leave out spin–orbit coupling."], "caution": "The crystal's structure or ground state is in some doubt; see the notes after the results.", "structure": {"cell": {"a": 6.224}, "sites": [["Rh", "4a", 0.2539, 0.2539, 0.2539], ["Sb", "4a", 0.6271, 0.6271, 0.6271], ["Se", "4a", 0.8713, 0.8713, 0.8713]], "relaxed_in": "r²SCAN", "starting_structure": "a calculated one from the Materials Project"}, "values": {"conductivity_W_per_m_K": 7.8, "isotopically_pure_conductivity_W_per_m_K": 8.0, "conductivity_in_100_nm_grains_W_per_m_K": 5.2, "frequency_below_which_heat_is_carried_in_100_nm_grains_cm-1": {"50%": 78, "90%": 168}, "percent_of_heat_by_the_lowest_three_branches_in_100_nm_grains": 63, "lattice_thermal_diffusivity_mm2_per_s": 3.8, "isochoric_heat_capacity_MJ_per_m3_K": 2.03, "heat_carriers": {"median_free_path_nm": 41, "median_speed_km_per_s": 2.6, "median_lifetime_ps": 15, "percent_of_heat_capacity_that_carries_half_the_heat": 2.0}, "frequency_below_which_heat_is_carried_cm-1": {"50%": 67, "90%": 147}, "percent_of_heat_by_frequency_cm-1": {"0 to 20": 5, "20 to 40": 15, "40 to 60": 21, "60 to 80": 24, "80 to 100": 13, "100 to 120": 6, "120 to 140": 5, "140 to 160": 3, "160 to 180": 3, "180 to 200": 4, "over 200": 2}, "percent_of_heat_by_branch": {"1": 27, "2": 25, "3": 21, "4": 5, "5": 3, "6": 1, "7 to 36": 18}, "modes_that_carry_the_most_heat": [{"branch": 3, "at": "q = (1/9, 0, 0)", "equivalent_wavevectors": 6, "frequency_cm-1": 32, "speed_km_per_s": 5.3, "lifetime_ps": 46, "percent_of_heat": 4.4}, {"branch": 3, "at": "q = (1/9, 1/9, 0)", "equivalent_wavevectors": 12, "frequency_cm-1": 42, "speed_km_per_s": 4.9, "lifetime_ps": 26, "percent_of_heat": 3.6}, {"branch": 1, "at": "q = (1/9, 1/9, 0)", "equivalent_wavevectors": 12, "frequency_cm-1": 23, "speed_km_per_s": 2.8, "lifetime_ps": 61, "percent_of_heat": 2.7}, {"branch": 2, "at": "q = (1/9, 1/9, 0)", "equivalent_wavevectors": 12, "frequency_cm-1": 28, "speed_km_per_s": 3.2, "lifetime_ps": 43, "percent_of_heat": 2.6}, {"branch": 3, "at": "q = (2/9, 1/9, 1/9)", "equivalent_wavevectors": 24, "frequency_cm-1": 71, "speed_km_per_s": 4.3, "lifetime_ps": 15, "percent_of_heat": 2.5}, {"branch": 2, "at": "q = (1/9, 0, 0)", "equivalent_wavevectors": 6, "frequency_cm-1": 16, "speed_km_per_s": 2.7, "lifetime_ps": 95, "percent_of_heat": 2.4}, {"branch": 1, "at": "q = (1/9, 0, 0)", "equivalent_wavevectors": 6, "frequency_cm-1": 16, "speed_km_per_s": 2.7, "lifetime_ps": 89, "percent_of_heat": 2.3}, {"branch": 2, "at": "q = (2/9, 1/9, 1/9)", "equivalent_wavevectors": 24, "frequency_cm-1": 45, "speed_km_per_s": 3.0, "lifetime_ps": 22, "percent_of_heat": 1.8}], "heat_capacity_weighted_anharmonic_linewidth_percent_of_frequency": 0.62, "cubic_forces_at_classical_thermal_displacements_percent_of_harmonic": 19, "four_phonon_percent_of_heat_carrying_phonons_scattering": 7, "tunnelling_percent_of_conductivity": 2}, "ground_state": {"method": "r²SCAN", "program": "dft", "energy_above_hull_meV_per_atom": 0, "magnetic_order": "none"}, "notes_on_the_results": {"notes": ["The conductivity would be 11% higher without four-phonon scattering, and 3% lower in the relaxation-time approximation.", "Our own correction for the longest sound waves, which phono3py's mesh samples poorly, gives 9% of the conductivity.", "Tunnelling isn't calculated again for the mean values without four-phonon scattering, with one isotope of each element and in grains, but is held at 0.18 W/(m K).", "By the fitted force constants, the lowest optical mode at Γ is 103 cm⁻¹, with 63% of its kinetic energy on Sb, 23% on Se and 14% on Rh; and the lowest mode of the waves that double the cell, at X, is 69 cm⁻¹, moving the atoms mostly across the wavevector, with 46% of its kinetic energy on Sb, 30% on Rh and 24% on Se.", "A separate calculation of its harmonic spectrum, by frozen waves, found no imaginary mode at its own wavevectors.", "The remaining notes are on the crystal's structure and ground state.", "Without spin–orbit coupling, a narrow gap in r²SCAN of a compound of Sb, Te, Hg or Tl can be too wide as well as too narrow."]}, "run_times": {"this_property": ["Drawing of randomly displaced supercells: 1 s on 4 vCPUs (Intel Xeon).", "r²SCAN single point, 82 runs: from 11 s (36 atoms, 12 k-points) to 51 s (60 atoms, 18 k-points) on 16 vCPUs (AMD EPYC), summing to 29 min.", "r²SCAN single point, 12 runs (36 atoms): from 22 s to 35 s (both of those: 2×2×2 k-mesh) on 4 vCPUs (AMD EPYC), summing to 5.5 min.", "r²SCAN DFPT permittivity and Born charges with their ground state (12 atoms, 5×5×5 k-mesh, further k-points of its own for the field's response): 32 s on 16 vCPUs (AMD EPYC).", "phono3py and FourPhonon, phonon Boltzmann transport with three-phonon scattering and randomly sampled four-phonon processes, after a fit of force constants to given forces (12 atoms, 729 three-phonon q-points): 1.7 min on 16 vCPUs (AMD EPYC).", "Together these used 8.8 vCPU-hours."]}}